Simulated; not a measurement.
{"formula": "C13H9NO2", "space_group": "P2_1", "property": "electric field gradients and quadrupole couplings", "method": {"name": "r²SCAN+rVV10", "program": "dft", "known_error": "In our tests on 74 crystals, 83 quadrupole couplings of various elements lay typically 10% from the measured ones, and within 25% four times in five, though small ones can be far off."}, "notes": ["The gradients are for atoms at rest. Vzz is the tensor's principal value of largest size. A coupling is the size of eQVzz/h, for the isotope's tabulated quadrupole moment Q (Stone, IAEA, INDC(NDS)-0833, 2021). A site's number counts its element's sites in the structure's order.", "Our tests had no ²H, and no ¹⁴N in a molecule. Where water or a CH₃, NH₃ or NH₄ group turns, a measured coupling is an average, and can be far smaller.", "The remaining notes are on the crystal's structure and ground state.", "In a crystal of molecules, the gap in r²SCAN+rVV10 was typically 35 to 45% narrower than by G₀W₀ in our tests."], "caution": "Some of these results are doubtful; see the notes after them.", "structure": {"cell": {"a": 7.941, "b": 4.698, "c": 12.836, "beta": 103.03}, "sites": [["C", "2a", 0.0289, 0, 0.1858], ["C", "2a", 0.0109, 0.7187, 0.891], ["C", "2a", 0.0795, 0.5828, 0.3431], ["C", "2a", 0.0972, 0.3808, 0.4243], ["C", "2a", 0.105, 0.4082, 0.7668], ["C", "2a", 0.1737, 0.8304, 0.921], ["C", "2a", 0.1979, 0.8726, 0.2145], ["C", "2a", 0.2176, 0.6507, 0.2965], ["C", "2a", 0.2536, 0.241, 0.4575], ["C", "2a", 0.2711, 0.5157, 0.7961], ["C", "2a", 0.3084, 0.7266, 0.8752], ["C", "2a", 0.3736, 0.5038, 0.3308], ["C", "2a", 0.3918, 0.2996, 0.4099], ["H", "2a", 0.0123, 0.8329, 0.5414], ["H", "2a", 0.0916, 0.2992, 0.0737], ["H", "2a", 0.2038, 0.9934, 0.9819], ["H", "2a", 0.2684, 0.0839, 0.5207], ["H", "2a", 0.372, 0.4357, 0.7595], ["H", "2a", 0.4336, 0.2542, 0.1235], ["H", "2a", 0.4786, 0.5544, 0.2927], ["H", "2a", 0.4893, 1.0096, 0.9536], ["H", "2a", 0.5121, 0.1842, 0.4354], ["O", "2a", 0.0783, 0.2075, 0.6878], ["O", "2a", 0.3199, 0.9409, 0.1738], ["N", "2a", 0.4715, 0.8264, 0.911]], "relaxed_in": "r²SCAN+rVV10", "starting_structure": "a measured one from the Crystallography Open Database"}, "values": {"sites": {"C1": {"Vzz_1e21_V_per_m2": 1.04, "asymmetry": 0.5}, "C2": {"Vzz_1e21_V_per_m2": 3.27, "asymmetry": 0.21}, "C3": {"Vzz_1e21_V_per_m2": -3.8, "asymmetry": 0.31}, "C4": {"Vzz_1e21_V_per_m2": 2.15, "asymmetry": 0.35}, "C5": {"Vzz_1e21_V_per_m2": -4.01, "asymmetry": 0.29}, "C6": {"Vzz_1e21_V_per_m2": 1.99, "asymmetry": 0.48}, "C7": {"Vzz_1e21_V_per_m2": 4.05, "asymmetry": 0.32}, "C8": {"Vzz_1e21_V_per_m2": 1.94, "asymmetry": 0.27}, "C9": {"Vzz_1e21_V_per_m2": 3.25, "asymmetry": 0.08}, "C10": {"Vzz_1e21_V_per_m2": 1.03, "asymmetry": 0.27}, "C11": {"Vzz_1e21_V_per_m2": 3.17, "asymmetry": 0.86}, "C12": {"Vzz_1e21_V_per_m2": 3.22, "asymmetry": 0.18}, "C13": {"Vzz_1e21_V_per_m2": 2.66, "asymmetry": 0.12}, "H1": {"Vzz_1e21_V_per_m2": 2.89, "asymmetry": 0.07, "isotope": "2H", "quadrupole_coupling_size_MHz": 0.2, "highest_NQR_line_MHz": 0.154}, "H2": {"Vzz_1e21_V_per_m2": 2.87, "asymmetry": 0.03, "isotope": "2H", "quadrupole_coupling_size_MHz": 0.199, "highest_NQR_line_MHz": 0.151}, "H3": {"Vzz_1e21_V_per_m2": 2.89, "asymmetry": 0.1, "isotope": "2H", "quadrupole_coupling_size_MHz": 0.2, "highest_NQR_line_MHz": 0.155}, "H4": {"Vzz_1e21_V_per_m2": 2.89, "asymmetry": 0.06, "isotope": "2H", "quadrupole_coupling_size_MHz": 0.2, "highest_NQR_line_MHz": 0.153}, "H5": {"Vzz_1e21_V_per_m2": 2.85, "asymmetry": 0.09, "isotope": "2H", "quadrupole_coupling_size_MHz": 0.197, "highest_NQR_line_MHz": 0.152}, "H6": {"Vzz_1e21_V_per_m2": 3.3, "asymmetry": 0.18, "isotope": "2H", "quadrupole_coupling_size_MHz": 0.228, "highest_NQR_line_MHz": 0.181}, "H7": {"Vzz_1e21_V_per_m2": 2.86, "asymmetry": 0.04, "isotope": "2H", "quadrupole_coupling_size_MHz": 0.198, "highest_NQR_line_MHz": 0.15}, "H8": {"Vzz_1e21_V_per_m2": 3.52, "asymmetry": 0.18, "isotope": "2H", "quadrupole_coupling_size_MHz": 0.244, "highest_NQR_line_MHz": 0.194}, "H9": {"Vzz_1e21_V_per_m2": 2.88, "asymmetry": 0.06, "isotope": "2H", "quadrupole_coupling_size_MHz": 0.199, "highest_NQR_line_MHz": 0.152}, "O1": {"Vzz_1e21_V_per_m2": 15.8, "asymmetry": 0.35, "isotope": "17O", "quadrupole_coupling_size_MHz": 9.79, "highest_NQR_line_MHz": 2.87}, "O2": {"Vzz_1e21_V_per_m2": -15.2, "asymmetry": 0.21, "isotope": "17O", "quadrupole_coupling_size_MHz": 9.41, "highest_NQR_line_MHz": 2.8}, "N": {"Vzz_1e21_V_per_m2": -7.63, "asymmetry": 0.32, "Vzz_axis": "at 84° to the line to its nearest atom, an H", "isotope": "14N", "quadrupole_coupling_size_MHz": 3.77, "highest_NQR_line_MHz": 3.13}}}, "ground_state": {"method": "r²SCAN+rVV10", "program": "dft", "energy_above_hull_meV_per_atom": 192, "magnetic_order": "none"}, "notes_on_the_results": {"notes": ["By Löwdin's projections, N's p orbital along the axis of Vzz holds 1.67 electrons, and the two across it 1.28 each on average. These counts move charge from anions to cations, so they compare only between sites with like neighbours, and to about 0.03 electron. In our tests such counts followed large changes of a gradient, but not always those of about 10%.", "Where the asymmetry is near 1, Vzz's sign and axis say little.", "The remaining notes are on the crystal's structure and ground state.", "Its volume ends 6% smaller than in the measured structure from which it began. The calculation leaves out thermal and zero-point expansion."]}, "run_times": {"this_property": ["r²SCAN+rVV10 single point with electric field gradients (50 atoms, 80 k-points): 19 s on 16 vCPUs (AMD EPYC).", "r²SCAN+rVV10 single point (50 atoms, 80 k-points): 30 s on 16 vCPUs (AMD EPYC).", "Together these used 13 vCPU-minutes."]}}